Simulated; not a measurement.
{"material": "amorphous SiO₂/largely crystalline HfO₂ with an oxide layer of 50% Pa and 50% Ti, at 3.6×10¹⁴ cations/cm²", "family": "thinner and thicker dipole layers between amorphous silica and largely crystalline hafnia", "design": {"dopant": "Pa", "codopant": "Ti", "share": 50, "cations": 4}, "added_cations_1e14_per_cm2": {"Pa": 1.81, "Ti": 1.81}, "method": "Learned potentials made this structure. NEP89 quenched the two films, and PET-MAD relaxed them, and then, with every mass set to 25 u, melted the middle of the stack at 5000 K, held it at 3200 K for 4.5 ps, cooled it to 1400 K in 9 ps and then to 100 K, and relaxed it. r²SCAN at 500 eV (PAW, Γ point, dipole correction) then relaxed it for up to 12 steps, towards 0.12 eV/Å. Atoms tagged 0 stayed where the potentials put them, and those tagged 2 moved as one body. The undoped stacks' and crystalline oxides' values were calculated beforehand in the DFT code, with the same PAW files. A threshold shift is the vacuum step of a blank, which is the same stack with a layer of HfO₂, less this stack's. The blank's layer has as many cations as this one. What HSE06 adds to the blank is taken from a blank with eight. No cell was tested for whether bonds still join the silica to the hafnia.", "check_against_measurements": "At this dose the method failed its check. With La, Al and Y, mean shifts from the blank were 0.165 V off, where predicting no shift gives 0.166, though the three came out in the measured order. From the stack with no layer, which wasn't the check's zero, they were 0.05 V off. The measured values were interpolated or scaled from other doses, and the other elements and quantities are unchecked at this one. No measured shift was compared for Pa. Measured with Ti alone, in other stacks: about +0.25 V for 1 nm of its oxide (Maeng et al., Applied Physics Letters 96, 082905, 2010).", "limits": "There is no silicon channel, gate metal or fixed charge, and the layer was put at the interface by hand. The potentials have no explicit long-range electrostatics. PET-MAD's energies favour large dipoles more than r²SCAN's do, so it probably exaggerates differences between layers. The slab's free faces can set its gap. The melt's height is fixed by an assumed volume for each oxide, which the added thickness mostly repeats.", "note": "This is one small glass. Its step scatters from glass to glass by 0.6 to 1.2 V, depending on the layer, so only the mean of many is a prediction. A state's shares are as the DFT code divides it among the atoms, and another division would give other shares.", "zero_of_the_shifts": "The blank only adds HfO₂ to HfO₂, which should shift nothing, yet its vacuum step lies 0.21 ± 0.05 V from that of the stack with no layer, for an unknown cause. So the zero of these shifts is unsure by about that much, and those from the blank were mostly more negative than the measured ones. This layer's mean shift is negative from the blank and positive from the stack with no layer, so the calculation doesn't show which way it moves a threshold.", "threshold_shift_of_all_cells_V": {"mean": -0.113, "standard_error": 0.058, "cells": 128, "mean_from_the_stack_with_no_layer": 0.1}, "r2SCAN": {"vacuum_step_hafnia_less_silica_eV": -0.525, "slab_gap_eV": 2.219, "highest_filled_state_shares": {"Si": 0.01, "O": 0.94, "Hf": 0.04, "Pa": 0.0, "Ti": 0.01}, "lowest_empty_state_shares": {"Si": 0.0, "O": 0.1, "Hf": 0.0, "Pa": 0.89, "Ti": 0.01}, "threshold_shift_V": -1.034, "largest_force_left_eV_per_angstrom": 0.112, "dopants": {"Pa": {"effective_coordination_number": 5.78, "oxygen_bond_angstrom": 2.212, "share_of_its_oxygens_on_Si": 0.38, "share_of_its_oxygens_on_Hf": 0.69}, "Ti": {"effective_coordination_number": 3.9, "oxygen_bond_angstrom": 1.824, "share_of_its_oxygens_on_Si": 0.5, "share_of_its_oxygens_on_Hf": 0.38}}, "Si_O_Si_bridges": 38, "oxygens_on_one_Si": 19, "O_O_bonds": 0}, "structure_from_the_learned_potentials": {"cell_angstrom": [10.5, 10.5, 28.0], "elements": "Si O Si O Si O Si Si O O O Si O Si O O O Si O O O O Si O Si O O O O Si O O O O O O Si Si Si Si Si O O O O O Si O O O O O O O O O Si O O O Si Si O O O Si O Si O O Si Si O O Hf Hf O O Hf O Hf O O O O Hf Hf O Hf O Hf O O Hf O O O O O Hf O Hf O O O O Hf O O O O Hf O O Hf O O Hf Hf O O Hf O Hf Hf O Hf O O O Hf O O O Hf O O O O O O Hf Hf O O O Pa Ti O O O Ti O O Pa O O", "tags": "0101000011111101111111011001100100101110100001111000001000010100110100101212211221211221122211122111212111112212111122111222121212212212221212221111111111111", "positions_angstrom": [[3.743, 9.258, 7.24], [4.848, 4.509, 10.68], [0.996, 9.025, 6.398], [4.045, 1.914, 10.966], [5.669, 6.847, 7.406], [3.729, 0.395, 7.453], [1.188, 6.043, 6.079], [9.689, 3.949, 5.847], [1.211, 7.631, 15.96], [5.39, 7.36, 11.257], [9.341, 4.067, 12.459], [8.695, 1.155, 9.343], [1.501, 7.935, 10.426], [1.455, 4.111, 10.682], [6.398, 7.084, 8.831], [5.057, 4.742, 15.385], [6.169, 9.906, 15.857], [5.208, 6.059, 14.454], [0.162, 4.536, 9.845], [8.292, 10.393, 10.284], [3.814, 6.798, 14.187], [8.929, 0.479, 14.959], [3.985, 4.706, 6.2], [0.943, 2.86, 11.563], [4.42, 1.276, 12.629], [5.349, 4.508, 5.274], [6.988, 3.467, 7.108], [9.073, 2.386, 10.329], [3.653, 10.395, 12.138], [10.188, 5.199, 8.513], [9.614, 4.097, 7.475], [7.462, 9.281, 12.916], [8.946, 6.193, 8.797], [3.477, 3.138, 6.438], [1.92, 5.467, 11.412], [4.702, 2.614, 8.52], [5.719, 5.753, 11.438], [0.332, 7.981, 17.255], [4.163, 3.283, 9.908], [4.295, 1.884, 7.136], [9.796, 2.695, 11.764], [2.595, 9.152, 6.09], [4.532, 5.652, 7.45], [8.241, 4.316, 5.142], [0.747, 9.041, 8.009], [2.613, 3.623, 9.664], [1.132, 6.892, 11.623], [8.033, 7.878, 10.687], [1.478, 7.335, 13.104], [8.18, 1.117, 6.104], [0.695, 7.567, 5.732], [9.844, 1.242, 8.113], [0.072, 10.287, 5.91], [0.232, 5.026, 5.261], [2.116, 10.468, 9.93], [2.716, 5.594, 5.675], [6.854, 4.629, 5.956], [5.634, 1.477, 6.323], [7.288, 1.22, 8.514], [5.982, 0.92, 12.685], [9.772, 1.103, 6.462], [10.146, 0.492, 13.88], [5.046, 8.304, 6.903], [3.22, 8.6, 8.633], [7.166, 5.45, 10.718], [7.711, 6.597, 9.73], [6.85, 6.189, 6.466], [1.786, 8.976, 9.266], [0.929, 5.877, 7.69], [10.278, 2.436, 5.663], [3.569, 0.256, 10.55], [7.044, 1.832, 7.018], [6.971, 5.565, 17.54], [2.939, 2.889, 20.845], [5.379, 1.042, 17.184], [1.69, 6.381, 22.432], [5.793, 4.635, 22.856], [1.719, 1.011, 18.642], [2.885, 9.822, 18.744], [0.544, 4.632, 22.858], [1.691, 2.883, 22.432], [7.095, 8.253, 18.115], [8.188, 2.882, 20.846], [4.152, 9.797, 17.206], [7.786, 4.405, 14.737], [9.602, 8.131, 21.328], [6.94, 2.883, 22.432], [10.405, 5.157, 15.204], [2.001, 6.343, 14.689], [0.546, 8.132, 22.852], [4.353, 8.135, 21.327], [5.467, 9.885, 21.042], [6.323, 1.962, 15.544], [2.298, 2.549, 15.11], [3.903, 4.592, 19.148], [0.545, 1.133, 22.855], [8.187, 6.386, 20.845], [3.658, 2.209, 16.664], [9.206, 4.599, 19.133], [8.221, 6.498, 18.705], [2.986, 4.636, 22.804], [6.606, 4.006, 16.301], [0.216, 6.38, 21.042], [6.127, 2.927, 18.001], [9.845, 6.623, 17.428], [1.551, 8.161, 18.41], [10.319, 4.524, 17.154], [9.359, 8.123, 19.359], [0.218, 2.883, 21.041], [2.937, 9.882, 20.844], [8.694, 6.998, 13.863], [9.603, 4.631, 21.329], [3.973, 6.812, 17.049], [4.074, 8.158, 19.287], [5.501, 8.113, 16.84], [10.031, 6.833, 11.609], [8.237, 1.137, 22.803], [1.689, 9.882, 22.429], [7.999, 2.57, 18.729], [1.138, 3.009, 16.811], [4.234, 1.095, 19.134], [9.603, 1.134, 21.328], [5.795, 1.133, 22.857], [6.939, 6.384, 22.431], [8.583, 9.812, 18.581], [2.987, 8.133, 22.802], [2.977, 6.418, 18.664], [2.987, 1.135, 22.797], [1.492, 5.077, 18.239], [8.234, 4.634, 22.8], [4.353, 4.634, 21.328], [9.374, 1.129, 19.218], [8.238, 8.134, 22.804], [8.187, 9.885, 20.846], [7.062, 0.429, 14.471], [5.466, 2.884, 21.043], [2.938, 6.384, 20.845], [5.796, 8.136, 22.854], [7.108, 0.664, 18.192], [0.214, 9.882, 21.042], [0.996, 1.181, 14.419], [4.355, 1.133, 21.326], [6.941, 9.884, 22.433], [5.466, 6.385, 21.04], [9.934, 9.325, 17.185], [3.774, 2.091, 13.767], [6.48, 9.323, 11.043], [9.114, 8.152, 12.629], [2.245, 4.371, 14.542], [4.904, 10.233, 9.84], [6.115, 7.175, 15.217], [9.082, 5.172, 13.925], [9.506, 1.411, 12.676], [10.209, 9.482, 13.224], [2.638, 2.842, 18.543], [5.779, 5.488, 13.011], [8.692, 3.263, 17.024]]}, "structure_after_r2SCAN": {"cell_angstrom": [10.5, 10.5, 28.0], "elements": "Si O Si O Si O Si Si O O O Si O Si O O O Si O O O O Si O Si O O O O Si O O O O O O Si Si Si Si Si O O O O O Si O O O O O O O O O Si O O O Si Si O O O Si O Si O O Si Si O O Hf Hf O O Hf O Hf O O O O Hf Hf O Hf O Hf O O Hf O O O O O Hf O Hf O O O O Hf O O O O Hf O O Hf O O Hf Hf O O Hf O Hf Hf O Hf O O O Hf O O O Hf O O O O O O Hf Hf O O O Pa Ti O O O Ti O O Pa O O", "tags": "0101000011111101111111011001100100101110100001111000001000010100110100101212211221211221122211122111212111112212111122111222121212212212221212221111111111111", "positions_angstrom": [[3.743, 9.258, 7.24], [4.823, 4.405, 10.713], [0.996, 9.025, 6.398], [4.115, 1.784, 10.995], [5.669, 6.847, 7.406], [3.729, 0.395, 7.453], [1.188, 6.043, 6.079], [9.689, 3.949, 5.847], [1.216, 7.137, 16.035], [5.448, 7.212, 11.318], [9.319, 3.883, 12.499], [8.683, 1.07, 9.338], [1.561, 7.914, 10.468], [1.44, 4.007, 10.647], [6.398, 7.084, 8.831], [5.118, 4.273, 15.336], [6.224, 9.425, 15.928], [5.237, 5.642, 14.486], [0.157, 4.442, 9.801], [8.233, 10.262, 10.215], [3.824, 6.346, 14.197], [8.969, 0.145, 14.924], [3.985, 4.706, 6.2], [0.944, 2.777, 11.562], [4.478, 1.053, 12.665], [5.349, 4.508, 5.274], [6.988, 3.467, 7.108], [9.067, 2.239, 10.384], [3.669, 10.226, 12.117], [10.188, 5.199, 8.513], [9.614, 4.097, 7.475], [7.495, 9.001, 12.944], [8.946, 6.193, 8.797], [3.477, 3.138, 6.438], [1.966, 5.375, 11.312], [4.702, 2.614, 8.52], [5.747, 5.596, 11.463], [0.326, 7.46, 17.337], [4.158, 3.176, 9.944], [4.295, 1.884, 7.136], [9.824, 2.531, 11.801], [2.595, 9.152, 6.09], [4.532, 5.652, 7.45], [8.241, 4.316, 5.142], [0.747, 9.041, 8.009], [2.606, 3.452, 9.674], [1.187, 6.786, 11.608], [8.034, 7.749, 10.731], [1.469, 7.062, 13.147], [8.18, 1.117, 6.104], [0.695, 7.567, 5.732], [9.844, 1.242, 8.113], [0.072, 10.287, 5.91], [0.232, 5.026, 5.261], [2.143, 10.446, 9.924], [2.716, 5.594, 5.675], [6.854, 4.629, 5.956], [5.634, 1.477, 6.323], [7.288, 1.22, 8.514], [6.02, 0.591, 12.712], [9.772, 1.103, 6.462], [10.187, 0.212, 13.848], [5.046, 8.304, 6.903], [3.22, 8.6, 8.633], [7.15, 5.319, 10.64], [7.688, 6.521, 9.721], [6.85, 6.189, 6.466], [1.785, 8.948, 9.279], [0.929, 5.877, 7.69], [10.278, 2.436, 5.663], [3.61, 0.151, 10.546], [7.044, 1.832, 7.018], [6.956, 5.067, 17.6], [2.924, 2.32, 20.91], [5.402, 0.533, 17.257], [1.675, 5.812, 22.496], [5.778, 4.067, 22.92], [1.727, 0.461, 18.691], [2.89, 9.285, 18.815], [0.528, 4.063, 22.923], [1.675, 2.314, 22.496], [7.094, 7.714, 18.22], [8.173, 2.314, 20.911], [4.178, 9.272, 17.275], [7.804, 4.057, 14.834], [9.587, 7.562, 21.392], [6.925, 2.315, 22.497], [10.429, 4.741, 15.26], [1.996, 5.945, 14.683], [0.531, 7.563, 22.917], [4.337, 7.566, 21.392], [5.452, 9.316, 21.107], [6.321, 1.495, 15.6], [2.336, 2.16, 15.17], [3.907, 4.04, 19.213], [0.53, 0.565, 22.919], [8.172, 5.818, 20.91], [3.669, 1.737, 16.735], [9.198, 4.037, 19.181], [8.22, 5.96, 18.786], [2.971, 4.068, 22.869], [6.611, 3.522, 16.354], [0.201, 5.811, 21.107], [6.161, 2.409, 18.056], [9.858, 6.084, 17.502], [1.553, 7.623, 18.479], [10.325, 4.012, 17.191], [9.367, 7.567, 19.417], [0.203, 2.315, 21.106], [2.922, 9.314, 20.909], [8.786, 6.709, 13.867], [9.588, 4.063, 21.393], [3.976, 6.27, 17.1], [4.08, 7.596, 19.332], [5.492, 7.607, 16.957], [10.089, 6.692, 11.489], [8.222, 0.568, 22.868], [1.674, 9.313, 22.494], [8.024, 2.047, 18.786], [1.158, 2.518, 16.836], [4.22, 0.568, 19.179], [9.588, 0.565, 21.393], [5.78, 0.565, 22.922], [6.924, 5.816, 22.495], [8.562, 9.268, 18.669], [2.972, 7.565, 22.867], [2.988, 5.855, 18.725], [2.972, 0.567, 22.862], [1.499, 4.492, 18.338], [8.219, 4.066, 22.865], [4.337, 4.066, 21.393], [9.367, 0.581, 19.281], [8.223, 7.565, 22.869], [8.172, 9.316, 20.911], [7.08, -0.018, 14.553], [5.451, 2.315, 21.108], [2.922, 5.815, 20.91], [5.78, 7.568, 22.919], [7.106, 0.136, 18.265], [0.199, 9.314, 21.107], [1.076, 0.799, 14.401], [4.34, 0.565, 21.391], [6.926, 9.315, 22.498], [5.451, 5.817, 21.105], [9.901, 8.784, 17.25], [3.863, 1.824, 13.837], [6.509, 9.195, 11.125], [9.157, 7.868, 12.612], [2.24, 3.97, 14.571], [4.96, 10.092, 9.879], [6.11, 6.747, 15.29], [9.083, 4.869, 14.039], [9.613, 1.222, 12.693], [10.242, 9.235, 13.125], [2.641, 2.298, 18.612], [5.88, 5.233, 13.011], [8.695, 2.758, 17.055]]}, "run_times": ["melt and quench of 2 cells with the learned potential PET-MAD, 64 runs (157 atoms): 2,881 to 5,072 s each on 4 vCPUs (AMD EPYC, Intel Xeon).", "r²SCAN relaxation, 128 runs (157 atoms): 194 to 1,286 s each on 16 vCPUs (AMD EPYC, Intel Xeon).", "HSE06 single point, 4 runs (157 atoms): 409 to 692 s each on 16 vCPUs (AMD EPYC)."]}